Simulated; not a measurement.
{"formula": "CoCr(PO4)2", "space_group": "P2_1/m", "property": "magnetic ordering temperature, exchange couplings and magnons", "method": {"name": "r²SCAN+U (U = 2.3 eV on Co and 1 eV on Cr) fit to collinear orders' energies, with a classical Monte Carlo", "program": "The DFT code and UppASD 6.0.2", "known_error": "On oxides and fluorides with a U it was mostly too low, and came within a quarter of the measured ordering temperature for 7 of 9 in our first test but only 1 of 11 in a second, where it gave 0.1 to 2 times the measured one, and it was far too high for a ferromagnetic iodide."}, "notes": ["These values belong to the calculated collinear order, which may well not be the real one, and another order would have others.", "The couplings are from the energies of collinear orders, with the relaxed crystal held. 24 runs were made, in cells of up to 48 atoms. The k-meshes have 36 to 72 points.", "The model leaves out anisotropy, which can hold a collinear order against a small gain.", "The Curie–Weiss temperature is much rougher than an ordering temperature, and can have the wrong sign where couplings compete.", "A coupling's neighbours are the number of such pairs that an atom of its first site has, on average.", "With a U the couplings and magnons may still be too strong. Classical spins order too low, which can hide that in the temperature.", "The remaining notes are on the crystal's structure and ground state.", "In our tests on oxides, the gap in r²SCAN with a U missed measured ones by 0.5 eV on average, and was about as often too wide as too narrow.", "r²SCAN+U can choose the wrong magnetic order, or give one to a crystal that really has none."], "caution": "Some of these results are doubtful; see the notes after them.", "structure": {"cell": {"a": 4.75, "b": 5.713, "c": 9.666, "beta": 92}, "sites": [["Co", "2e", 0.0478, 0.25, 0.2317], ["Cr", "2e", 0.4454, 0.25, 0.7301], ["P", "2e", 0.6157, 0.25, 0.4118], ["P", "2e", 0.8881, 0.25, 0.9088], ["O", "2e", 0.1996, 0.25, 0.8849], ["O", "2e", 0.2976, 0.25, 0.3824], ["O", "2e", 0.6752, 0.25, 0.566], ["O", "2e", 0.8422, 0.25, 0.0647], ["O", "4f", 0.2406, 0.5392, 0.6617], ["O", "4f", 0.2736, 0.5427, 0.1637]], "relaxed_in": "r²SCAN+U (U = 2.3 eV on Co and 1 eV on Cr)", "starting_structure": "a calculated one from the Alexandria database"}, "values": {"curie_temperature_K": null, "mean_field_temperature_K": null, "curie_weiss_temperature_K": -194, "model_keeps_the_order": false, "magnon_bandwidth_meV": null, "mean_spins_with_what_they_induce_μB": {"Co": 4.0, "Cr": 3.0}, "chief_couplings": [{"pair": "Co–Cr", "distance_Å": 3.72, "neighbours": 2, "spins": "opposed", "J_meV": -9.3}, {"pair": "Co–Cr", "distance_Å": 3.75, "neighbours": 2, "spins": "opposed", "J_meV": -7.5}, {"pair": "Co–Cr", "distance_Å": 5.11, "neighbours": 1, "spins": "opposed", "J_meV": -2.4}, {"pair": "Co–Cr", "distance_Å": 5.26, "neighbours": 1, "spins": "opposed", "J_meV": -1.5}, {"pair": "Co–Cr", "distance_Å": 5.54, "neighbours": 1, "spins": "opposed", "J_meV": -2.1}, {"pair": "Co–Cr", "distance_Å": 5.69, "neighbours": 1, "spins": "opposed", "J_meV": -1.3}, {"pair": "Co–Co", "distance_Å": 4.75, "neighbours": 2, "spins": "parallel", "J_meV": -1.8}, {"pair": "Co–Co", "distance_Å": 5.32, "neighbours": 2, "spins": "parallel", "J_meV": -3.6}, {"pair": "Co–Co", "distance_Å": 5.71, "neighbours": 2, "spins": "parallel", "J_meV": -2.6}, {"pair": "Cr–Cr", "distance_Å": 4.75, "neighbours": 2, "spins": "parallel", "J_meV": 0.21}, {"pair": "Cr–Cr", "distance_Å": 5.33, "neighbours": 2, "spins": "parallel", "J_meV": -0.39}, {"pair": "Cr–Cr", "distance_Å": 5.71, "neighbours": 2, "spins": "parallel", "J_meV": -0.5}, {"pair": "Cr–Cr", "distance_Å": 5.95, "neighbours": 2, "spins": "parallel", "J_meV": -0.24}, {"pair": "Cr–Cr", "distance_Å": 6.67, "neighbours": 2, "spins": "parallel", "J_meV": -0.07}]}, "ground_state": {"method": "r²SCAN+U", "program": "dft", "energy_above_hull_meV_per_atom": 36, "magnetic_order": "ferrimagnetic", "kind_of_order_is_decided_in_this_method": false}, "notes_on_the_results": {"notes": ["They are fitted to E = −Σ J e·e over pairs of unit vectors, so a positive J favours parallel spins. There are 16 couplings, out to 6.9 Å, which take in those of longer bonds. Of the couplings, 2 are too small to tell from none, and taken as none. The fit misses the energies by 0.02 meV per spin, where those energies span 41 meV per spin.", "All of one atom's couplings add up to: Co +25.0, Cr +39.0 meV. In such a sum each counts as positive where it favours this order. In the model, parallel spins lie 41 meV per spin above this order, with the structure held.", "Cooled in UppASD, the model ends in a spiral or canted state, 0.19 meV per spin below this order. That gain is 1.2% of the cooled state's energy. In that state the Co–Co pairs at 5.32 Å that are parallel in this order have a mean cosine of −0.64, and the Co–Cr pairs at 5.54 Å that are opposed in this order have a mean cosine of +0.59.", "In a classical Monte Carlo (UppASD) the cooled state orders at 49 K, against 126 K in mean field. Since that state isn't the collinear order that was calculated, neither of its temperatures is given as a value. In a ferrimagnet the Curie–Weiss temperature describes only the susceptibility far above the transition, and says little about the transition itself.", "With the same couplings, quantum spins that all had one S would have mean-field and Curie–Weiss temperatures (S + 1)/S times as large as these classical ones. But the model's moments differ in size, and if the real spins do too, no such factor holds.", "The remaining notes are on the crystal's structure and ground state.", "The magnetic order is undecided, since the lowest states are too close to rank with confidence.", "The gap depends on the order: in r²SCAN+U and on the same k-points, another state, with opposed spins and no net moment, has a gap that is 0.14 eV wider."]}, "run_times": {"this_property": ["r²SCAN+U single point, 24 runs (spin-polarised): from 14 s (24 atoms, 72 k-points) to 57 s (48 atoms, 36 k-points) on 16 vCPUs (AMD EPYC), summing to 10 min.", "UppASD, classical Heisenberg Monte Carlo temperature scan with the model's ground state (4 spins and 32 couplings per cell, supercells of some thousands of spins): 46 s on 16 vCPUs (AMD EPYC).", "Together these used 3.0 vCPU-hours."]}}